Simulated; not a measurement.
{"formula": "CrAl5", "space_group": "R-3c", "property": "altermagnetism and spin splitting", "method": {"name": "r²SCAN", "program": "dft", "known_error": "Its classing of a given order agreed with a second analysis for all 137 antiferromagnets in our tests, and r²SCAN overstated the largest splitting by 40% in the one metal that we set against photoemission (Yang et al., arXiv:2405.12575)."}, "notes": ["The remaining notes are on the crystal's structure and ground state.", "r²SCAN puts the magnetic metals Cr, Fe and Co too low in energy beside many of their compounds, so one that has been made can seem unstable, most of all where that element is among its competing phases.", "r²SCAN can give a metal moments that are too large, or that the real one lacks, and can choose the wrong order."], "structure": {"cell": {"a": 4.834, "c": 26.26}, "sites": [["Cr", "6b", 0, 0, 0], ["Al", "12c", 0, 0, 0.1684], ["Al", "18e", 0.3435, 0, 0.25]], "relaxed_in": "r²SCAN", "starting_structure": "a guess, made by putting other elements into another crystal's structure, and relaxing or resizing it with learned potentials"}, "values": {"is_altermagnet": true, "largest_spin_moment_within_a_sphere_μB": 1.97, "wave_type": "g", "mean_splitting_in_the_top_1_eV_of_filled_states_eV": 0.066, "mean_splitting_in_the_bottom_1_eV_of_empty_states_eV": 0.093, "largest_splitting_in_those_filled_states_eV": 0.397, "largest_spin_polarisation_of_a_current_percent": 0, "is_clearly_below_other_sorts_of_order": null, "best_other_order_less_best_altermagnet_meV_per_magnetic_atom": 24}, "ground_state": {"method": "r²SCAN", "program": "dft", "energy_above_hull_meV_per_atom": 50, "magnetic_order": "antiferromagnetic"}, "notes_on_the_results": {"notes": ["In the calculated order, spins are parallel out to 4.83 Å, and opposed in all of the Cr–Cr pairs at 5.19 Å and in all at 7.09 Å. The real crystal's pattern can be another.", "It is an altermagnet, of g-wave type. No translation or inversion takes one spin's atoms to the other's, but a twofold rotation does. So the two spins' bands are split, with a sign that changes across four surfaces through Γ. Of the orders that were searched, the best that isn't an altermagnet lies 24 meV per Cr higher. That compares the best order of each sort on the structure and k-points of the search's rougher runs, and so leaves out what each gains by relaxing. An order that alternates from cell to cell is no altermagnet. For each of the 3 distinct ways to double the cell, the one that is most like this order was also run, with no atom moved from this order's own relaxed structure. The lowest of those, which alternates across the (101) planes, lies 25 meV per Cr higher. The energy that is given for the best other order counts the lowest of the doubled cells too.", "The splittings leave out spin–orbit coupling, and are between each band and the same band of the other spin at its k-point. A mean splitting is over a mesh of 1,009 k-points that is skewed to keep off the planes where symmetry allows no splitting. The largest splitting found in the top 1 eV of the filled states is 0.40 eV, between −1.00 and −0.60 eV from the Fermi level, at a point near k = (0.24, 0.24, 1). Bands are paired in order of energy, which understates a splitting where they cross. By its symmetry, a current is unpolarised in every direction. Here k is in the reciprocal axes of the conventional cell."]}, "run_times": {"this_property": ["r²SCAN single point with band energies (12 atoms, 500 k-points, bands at 504 k-points, spin-polarised): 19 s on 16 vCPUs (AMD EPYC).", "r²SCAN single point, 4 runs (spin-polarised): from 9 s (12 atoms, 256 k-points) to 19 s (24 atoms, 128 k-points) on 16 vCPUs (AMD EPYC), summing to 55 s.", "Together these used 20 vCPU-minutes."]}}